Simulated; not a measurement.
{"formula": "La2RuAl", "space_group": "P6_3cm", "property": "optical response and colour of a metal", "method": {"name": "r²SCAN", "program": "dft", "known_error": "In our tests on 21 metals, its reflectance near 633 nm missed the measured one by 4 percentage points in the median, but by 19 to 28 in copper, TiN and AuAl₂, and in an earlier test by 38 in VN."}, "notes": ["The spectrum is that of independent particles, without local fields or spin–orbit coupling. The free electrons' damping isn't calculated, but taken as 0.1 eV. The transitions between bands are smeared by 0.1 eV, and their lifetimes, which would smooth peaks and dips, are left out.", "A reflectance is a flat surface's at normal incidence, and the colour is that of its mirror reflection in daylight. They and ε are means over polarisations. The film is free-standing and has that mean ε, and the sunlight is AM1.5G. The sphere is far smaller than the wavelength, and a value for a range is a mean over photon energy.", "r²SCAN misplaces the f levels of La, so the transitions from or to them are unreliable.", "The lowest plasmon is taken as the first energy at which ε₁ rises through zero with an ε₂ under 2, or under 5 if that zero is sharp. The strongest peak of energy loss can lie far higher. Over 8 eV ε₁ often grazes zero, so the plasmon can be many eV wide, and another zero could have counted. Its energy hasn't been tested against measurement."], "values": {"unscreened_plasma_energy_of_free_electrons_eV": 1.84, "least_unscreened_plasma_energy_over_polarisations_eV": 1.74, "polarisation_of_plasmon_and_onset": "none, as they are those of the mean ε", "lowest_plasmon_eV": 12.8, "interband_onset_eV": null, "reflectance_percent": {"450 nm": 55, "550 nm": 53, "633 nm": 52, "650 nm": 52}, "permittivity_at_633_nm": {"ε1": 5.3, "ε2": 22}, "interband_ε2": {"0.5 eV": 55, "0.75 eV": 47, "1 eV": 34, "1.25 eV": 26, "1.5 eV": 23, "2 eV": 22, "3 eV": 17, "5 eV": 7.6}, "colour_CIELAB": {"L*": 78, "a*": 0, "b*": -2, "C*": 2}, "sunlight_absorbed_by_an_opaque_piece_percent": 44, "daylight_through_a_10_nm_film_percent": 20, "width_of_hyperbolic_range_eV": 0.0, "absorption_of_a_small_sphere_in_water_um2_per_um3": {"400 to 700 nm": 12, "700 to 1350 nm": 5.0}, "mean_interband_ε2_from_800_to_2500_nm": 36}, "structure": {"cell": {"a": 7.988, "c": 10.622}, "sites": [["La", "6c", 0.2628, 0, 0], ["La", "6c", 0.4113, 0, 0.2989], ["Ru", "6c", 0.3398, 0, 0.6499], ["Al", "2a", 0, 0, 0.2376], ["Al", "4b", "1/3", "2/3", 0.0889]], "relaxed_in": "r²SCAN", "starting_structure": "a guess, made by putting other elements into another crystal's structure, and relaxing or resizing it with learned potentials"}, "ground_state": {"method": "r²SCAN", "program": "dft", "energy_above_hull_meV_per_atom": 30, "magnetic_order": "none"}, "notes_on_the_results": {"notes": ["The free electrons' plasma energy is 1.84 eV (1.9 across c and 1.7 along c). The mean ε₁ first rises through zero at 0.46 eV, but with an ε₂ of 62 that is too damped to count as a plasmon. The lowest zero that is sharp, or has little loss, is the plasmon at 12.80 eV.", "The mean ε₂ of the transitions between bands is already over 1 at 0.3 eV, the lowest energy that is looked at, so no onset is given. A clear window, in which it stays under 1 just above the plasmon, is looked for only where the plasmon lies under 5 eV.", "At 633 nm, depending on the polarisation, it reflects 54% across c and 48% along c, a contrast of 5 points by the unrounded values.", "The absorption of a small sphere of it in water has no strong, clear peak between 0.5 and 5 eV, but rises to 71 μm² per μm³ by 5 eV. The sphere's plasmon needs ε₁ near −3.5 and a small ε₂.", "From 2.46 eV to 2.78 eV, ε₁ is negative for one polarisation and positive for another, and that is the widest of several such stretches. But to count as hyperbolic it has to be larger in size than ε₂ in both, and no such range is 0.05 eV wide. Within that stretch it comes nearest at 2.72 eV, where ε is −1.7 + 20i across c and 1.9 + 23i along c."]}, "run_times": {"this_property": ["r²SCAN single point with independent-particle optics (24 atoms, 144 k-points, 462 bands, k·p interpolation between the k-points): 4.9 min on 16 vCPUs (Intel Xeon)."]}}